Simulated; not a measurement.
{"material": "amorphous Si₅₈Al₄₂ oxynitride with 55% N", "nominal_atomic_percent": {"Al": 17.47, "N": 32.12, "O": 26.28, "Si": 24.13}, "how_its_cells_were_made": "The learned potential PET-MAD-S 1.6 cooled 6 melts of about 99 atoms (starting temperature 3800 to 4400 K) at 83 to 97 K/ps, with its pressure corrected to DFT's, to 45% of their starting temperature, and then to 300 K in a few ps. VASP, in r²SCAN+rVV10 without spin, then relaxed each glass's atoms and volume at 0 K. Springs kept the hot anions from pairing. So fast a quench leaves more disorder than a real glass has, and the composition may really crystallise or unmix.", "cell": "Number 6 of 6. One cell's values scatter about the glass's.", "atoms_in_the_cell": {"Al": 17, "N": 33, "O": 26, "Si": 25}, "structure": {"method": "A learned potential's quench, last relaxed in r²SCAN+rVV10 by our DFT code.", "cubic_cell_side_angstrom": 10.706, "positions_angstrom": {"Al": [[5.49, 0.52, 1.87], [2.59, 4.28, 6.25], [9.34, 0.0, 8.68], [0.71, 6.4, 4.98], [8.56, 5.81, 9.38], [8.29, 3.73, 6.96], [6.5, 8.56, 5.11], [10.43, 9.97, 0.87], [3.1, 8.03, 5.94], [9.51, 2.87, 9.7], [2.84, 9.17, 1.05], [0.52, 7.31, 10.52], [8.36, 8.35, 0.47], [8.4, 6.78, 5.86], [5.56, 3.85, 2.23], [6.16, 4.95, 10.33], [4.59, 10.58, 5.65]], "N": [[1.77, 9.36, 5.72], [8.59, 7.09, 7.9], [6.57, 8.0, 0.6], [2.98, 3.4, 4.63], [10.23, 9.5, 7.64], [1.2, 6.02, 0.96], [8.88, 10.05, 10.4], [5.5, 5.41, 1.3], [1.06, 0.93, 6.41], [6.39, 8.81, 8.79], [5.7, 3.42, 9.5], [10.19, 1.58, 8.6], [8.49, 4.99, 5.58], [5.23, 1.52, 5.11], [9.72, 2.79, 6.2], [3.97, 9.09, 10.22], [6.63, 10.37, 6.14], [2.77, 7.99, 2.52], [1.09, 8.9, 0.42], [7.32, 3.65, 2.56], [8.18, 8.05, 4.54], [4.52, 8.83, 4.94], [0.31, 3.85, 10.23], [1.26, 3.25, 2.23], [7.98, 6.51, 2.31], [3.28, 7.83, 7.79], [7.23, 0.65, 8.69], [6.07, 0.04, 0.22], [0.56, 4.55, 4.72], [0.08, 7.15, 3.41], [2.2, 6.2, 6.18], [6.93, 2.6, 6.97], [4.22, 10.03, 2.24]], "O": [[2.25, 5.41, 8.94], [1.27, 3.47, 7.56], [9.8, 4.58, 1.84], [8.82, 4.21, 8.59], [5.53, 7.59, 3.09], [9.42, 7.09, 10.39], [2.08, 10.13, 8.46], [6.53, 7.31, 6.47], [3.14, 0.65, 4.58], [9.25, 8.86, 1.96], [2.89, 3.03, 9.63], [7.1, 0.92, 2.4], [0.82, 0.76, 3.65], [10.29, 7.12, 6.14], [7.88, 1.8, 4.63], [8.26, 2.03, 10.65], [6.64, 6.09, 9.03], [4.61, 2.36, 2.62], [2.3, 5.62, 3.31], [3.89, 4.03, 7.37], [7.91, 4.89, 0.14], [0.64, 7.18, 8.54], [0.25, 0.88, 1.14], [4.74, 1.66, 8.18], [4.54, 10.07, 7.54], [9.54, 2.2, 2.87]], "Si": [[10.09, 7.83, 7.6], [5.66, 9.14, 10.44], [2.15, 6.62, 7.87], [1.53, 6.85, 2.44], [3.99, 2.11, 4.21], [1.08, 10.09, 7.17], [0.17, 2.14, 7.18], [6.31, 2.16, 8.45], [1.61, 3.91, 9.17], [9.13, 7.66, 3.17], [6.25, 10.18, 7.8], [0.34, 1.77, 2.45], [0.53, 4.46, 1.1], [7.6, 0.55, 10.45], [8.24, 4.9, 1.79], [6.77, 1.45, 5.72], [1.6, 0.22, 4.95], [6.31, 6.87, 1.85], [6.9, 7.39, 8.07], [4.2, 3.13, 8.66], [9.8, 4.05, 5.18], [7.94, 2.12, 3.05], [4.19, 8.63, 3.19], [1.8, 4.1, 3.62], [3.45, 9.27, 8.64]]}}, "density": {"method": "The volume that VASP's r²SCAN+rVV10 gave after the learned potential's quench.", "known_error": "It was 4% from the measured density (root mean square) in 45 oxide glasses and dense films.", "g_per_cm3": 2.76}, "thermal_conductivity": {"method": "Calculated by the harmonic theory of Allen and Feldman, in r²SCAN+rVV10 without spin, by our plane-wave PAW DFT code. That relaxed the cell's atoms again at its volume, to 0.003 eV/Å, and found its force constants by perturbation theory, at 500 eV and Γ. They were interpolated to 4×4×4 wavevectors, with the long-ranged forces of the Born charges. A mode's diffusivity sums its couplings to the others by the heat flux, and we gave that sum's delta function a Gaussian's standard deviation of 1.6 meV, which is four spacings of the lower half of the modes. The modes have Bose–Einstein statistics, and the structure is frozen at every temperature. Anharmonicity, the long free paths of sound waves, any electrons' heat and a film's interfaces are left out.", "known_error": "It usually reads low, and it failed its check on films. For about 55 bulk oxide glasses at room temperature, it gave a median 0.8 of the measured value, and 0.65 to 1.1 for eight in ten. About a quarter of those were measured as diffusivities, which we multiplied by our own heat capacities. For 19 oxide and nitride films the median was 0.8 too, but that range was 0.5 to 1.6, and it predicted the changes between one laboratory's films no better than assuming none. In–Zn and In–Ga–Zn oxides read 0.45 to 0.75, and no oxide of Hf or Zr could be checked. Other temperatures are nearly unchecked, and the cold values can be much lower still, as Si₃N₄'s was at 100 K.", "at_300_k_w_per_m_k": 1.21, "along_x_y_and_z_at_300_k_w_per_m_k": [1.22, 1.26, 1.14], "by_temperature_w_per_m_k": {"100 K": 0.475, "150 K": 0.743, "200 K": 0.945, "250 K": 1.1, "300 K": 1.21, "400 K": 1.36, "500 K": 1.45, "600 K": 1.5}}, "dielectric_response": {"method": "Perturbation theory in r²SCAN+rVV10 by our DFT code, on a shifted 2×2×2 mesh, with the ions' part from the harmonic modes at Γ. One soft mode can dominate that part in a cell.", "known_error": "These weren't themselves checked against measurements. In 356 oxide cells both constants were a median 2% above those of a method in VASP, whose static constant erred by about 25% against measured oxides. That one was 1.6 to 1.8 times too high for five of nine films with much La or Zr, and only 0.4 to 0.6 of the four highest measured constants, those of Nb₂O₅, SrTa₂O₆, LaLuO₃ and a bismuth borate.", "electronic_dielectric_constant": 3.27, "static_dielectric_constant": 7.64, "mean_born_charges_e": {"Al": 2.67, "N": -2.24, "O": -1.95, "Si": 3.17}}, "run_times": ["r²SCAN+rVV10 relaxation, perturbation theory with a field and Allen–Feldman sums in our DFT code (101 atoms): 434 s on 16 vCPUs (AMD EPYC)."]}